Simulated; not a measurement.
{"formula": "Sc3Ru2Ir", "space_group": "P-3m1", "property": "Mössbauer parameters", "of": {"nucleus": "99Ru"}, "method": {"name": "r²SCAN", "program": "dft", "known_error": "In our tests its isomer shifts missed 11 measured ones by 0.06 mm/s on average, of a range of 1.9."}, "notes": ["The parameters are for atoms at rest. Velocities are for the γ ray of 89.4 keV. The coupling is eQVzz, for the excited level's tabulated quadrupole moment Q of +231 mb (Stone, IAEA, INDC(NDS)-0833, 2021). A site's number counts its element's sites in the structure's order.", "The isomer shift is against Ru metal, from the density at the nucleus by a straight line that is fitted to the measured shifts of 11 sites. Four of those are complex ions, which we calculated in salts of our own choice. We haven't compared this nucleus's calculated couplings with measured ones.", "Spin–orbit coupling is left out, which can move the gradients at and beside Ir. In our tests it moved some heavy elements' by next to nothing, and Bi's in Bi₂Se₃ by over half."], "caution": "The crystal's structure or ground state is in some doubt; see the notes after the results.", "structure": {"cell": {"a": 4.522, "c": 11.068}, "sites": [["Sc", "2c", 0, 0, 0.2479], ["Sc", "2d", "1/3", "2/3", 0.0816], ["Sc", "2d", "1/3", "2/3", 0.5837], ["Ru", "1a", 0, 0, 0], ["Ru", "1b", 0, 0, 0.5], ["Ru", "2d", "1/3", "2/3", 0.8322], ["Ir", "2d", "1/3", "2/3", 0.3339]], "relaxed_in": "r²SCAN", "starting_structure": "a guess, made by putting other elements into another crystal's structure, and relaxing or resizing it with learned potentials"}, "values": {"sites": {"Ru1": {"isomer_shift_mm_per_s": -0.13, "quadrupole_coupling_mm_per_s": 0.03, "Vzz_1e21_V_per_m2": 0.34, "asymmetry": 0, "Vzz_axis": "along c (towards a neighbouring Sc)"}, "Ru2": {"isomer_shift_mm_per_s": -0.21, "quadrupole_coupling_mm_per_s": -0.03}, "Ru3": {"isomer_shift_mm_per_s": -0.16, "quadrupole_coupling_mm_per_s": 0.02}}, "mean_isomer_shift_mm_per_s": -0.16}, "ground_state": {"method": "r²SCAN", "program": "dft", "energy_above_hull_meV_per_atom": 0, "magnetic_order": "none"}, "notes_on_the_results": {"notes": ["At Ru2, a coarser mesh of k-points changes the quadrupole coupling by 0.01 mm/s.", "So its gradient, in 10²¹ V/m², isn't given as a value: Vzz = −0.43 along c (towards a neighbouring Sc) and η = 0.", "At Ru3, a coarser mesh of k-points changes the quadrupole coupling by 0.01 mm/s.", "So its gradient, in 10²¹ V/m², isn't given as a value: Vzz = +0.22 along c (towards a neighbouring Sc) and η = 0.", "By Löwdin's projections, Ru1's d orbitals hold 7.61 electrons, and dxy + dx²−y² − (dxz + dyz)/2 − dz² is +0.01, with z along the axis of Vzz; Ru2's d orbitals hold 7.62 electrons, and dxy + dx²−y² − (dxz + dyz)/2 − dz² is 0.00, with z along the axis of Vzz; Ru3's d orbitals hold 7.62 electrons, and dxy + dx²−y² − (dxz + dyz)/2 − dz² is 0.00, with z along the axis of Vzz. These counts move charge from anions to cations, so they compare only between sites with like neighbours, and to about 0.03 electron. A positive imbalance makes Vzz more positive, but uneven p orbitals, which aren't counted, often outweigh it.", "The remaining notes are on the crystal's structure and ground state.", "Learned potentials relaxed some other structures of this formula and put them higher, and DFT didn't calculate them, so one may still be lower."]}, "run_times": {"this_property": ["r²SCAN single point with electric field gradients (12 atoms, 1,125 k-points): 13 s on 16 vCPUs (AMD EPYC).", "r²SCAN single point with electric field gradients (12 atoms, 605 k-points): 25 s on 4 vCPUs (AMD EPYC).", "r²SCAN single point (12 atoms, 605 k-points): 36 s on 4 vCPUs (AMD EPYC).", "Together these used 7.5 vCPU-minutes."]}}